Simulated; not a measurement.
{"formula": "CrNi3", "space_group": "I4/mmm", "property": "Bader charges", "method": {"name": "r²SCAN, with Bader's analysis of the density", "program": "our DFT code", "known_error": "In our tests on over 100 crystals, our DFT code's and VASP's mean charges of an element differed by 0.01 e in the median, and by about 0.3 e at most, in perchlorates, where our DFT code's match a calculation with all the electrons."}, "notes": ["A Bader charge is not an oxidation state: in a salt it's usually smaller, and in an alloy it also counts how the atoms share the space.", "Our own script averages the atoms' charges, and gives any maximum of the density on a bond between two like atoms of a non-metal or metalloid to those atoms.", "Electrons between the atoms, as in an electride, count as an atom's unless the density has a maximum there.", "The remaining notes are on the crystal's structure and ground state.", "r²SCAN puts the magnetic metals Cr, Fe and Co too low in energy beside many of their compounds, so one that has been made can seem unstable, most of all where that element is among its competing phases.", "r²SCAN can give a metal moments that are too large, or that the real one lacks, and can choose the wrong order."], "values": {"mean_charges_e": {"Cr": 0.85, "Ni": -0.28}, "mean_basin_volumes_Å3": {"Cr": 9.6, "Ni": 11.4}}, "structure": {"cell": {"a": 3.495, "c": 7.153}, "sites": [["Cr", "2a", 0, 0, 0], ["Ni", "2b", 0, 0, 0.5], ["Ni", "4d", 0, 0.5, 0.25]], "relaxed_in": "r²SCAN", "starting_structure": "a calculated one from the Alexandria database"}, "ground_state": {"method": "r²SCAN", "program": "our DFT code", "energy_above_hull_meV_per_atom": 20, "magnetic_order": "ferrimagnetic"}, "run_times": {"this_property": ["Our DFT code, r²SCAN single point with Bader charges (8 atoms, 980 k-points, spin-polarised): 1.9 min on 4 vCPUs (AMD EPYC)."]}}